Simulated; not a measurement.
{"formula": "La2MgGa7", "space_group": "P-4m2", "property": "electron–phonon coupling and superconductivity", "method": {"name": "Harmonic phonons and their coupling to the electrons by linear response in r²SCAN, without spin–orbit coupling, and then the isotropic Eliashberg equations, with an assumed μ* of 0.13, the conventional value (arXiv:cond-mat/9604124), which we take at the phonons' root mean square energy", "program": "dft", "known_error": "In our tests on 39 superconductors it gave 0.3 to 5.5 times the measured transition temperature, and typically 1.3 times, on 20 its λ was typically 1.5 times the value inferred from experiment, and a few metals that hardly superconduct, or don't, got transitions of up to 12 K."}, "notes": ["The mesh of phonons stands for a supercell 12 Å wide. The electrons' smearing of 0.4 eV, with which the phonons were calculated, can hide a weak charge-density wave. For the sums over the Fermi surface, the phonons and their coupling were interpolated onto a much denser mesh.", "Our own script gets the gap at 0 K, which is Δ and not 2Δ, from the isotropic transition by Mitrović's fit, the coherence length from that gap, and the penetration depth from λ and the plasma energy, as means over directions for a crystal without defects."], "caution": "Some of these results are doubtful; see the notes after them.", "structure": {"cell": {"a": 4.391, "c": 10.779}, "sites": [["La", "2g", 0, 0.5, 0.2591], ["Mg", "1a", 0, 0, 0], ["Ga", "1b", 0.5, 0.5, 0], ["Ga", "1c", 0.5, 0.5, 0.5], ["Ga", "1d", 0, 0, 0.5], ["Ga", "2g", 0, 0.5, 0.6281], ["Ga", "2g", 0, 0.5, 0.8582]], "relaxed_in": "r²SCAN", "starting_structure": "a calculated one from the Alexandria database"}, "values": {"electron_phonon_coupling_lambda": 0.74, "lambda_by_the_element_that_moves": {"La": 0.19, "Mg": 0.04, "Ga": 0.51}, "three_lowest_branches_share_of_lambda_percent": 20, "most_strongly_coupled_share_of_the_zone_that_gives_half_of_lambda_percent": 42, "superconducting_temperature_K": 3.8, "superconducting_temperature_at_other_mu_star_K": {"0.10": 5.0, "0.16": 2.7}, "superconducting_temperature_anisotropic_K": 4.0, "superconducting_temperature_by_mcmillans_formula_K": 4.1, "superconducting_temperature_by_allen_and_dynes_formula_K": 4.2, "superconducting_gap_meV": 0.59, "gap_spread_percent": 20, "london_penetration_depth_nm": 61, "coherence_length_nm": 110, "sommerfeld_coefficient_with_phonon_enhancement_mJ_per_K2_per_mol_of_formula_units": 22, "states_of_both_spins_at_fermi_level_per_eV_per_atom": 0.53, "plasma_energy_eV": 4.3, "root_mean_square_fermi_speed_1e6_m_per_s": 0.52, "coupling_weighted_logarithmic_mean_phonon_energy_meV": 11, "coupling_weighted_root_mean_square_phonon_energy_meV": 14, "lambda_times_mean_square_phonon_energy_meV2": 150, "phonon_energy_below_which_half_of_lambda_lies_meV": 11, "highest_phonon_energy_meV": 34}, "ground_state": {"method": "r²SCAN", "program": "dft", "energy_above_hull_meV_per_atom": 21, "magnetic_order": "none"}, "notes_on_the_results": {"notes": ["The density of states is averaged over much less than 0.1 eV, and a mean over that range differs from it.", "The anisotropic transition temperature is from equations that let the gap vary over the Fermi surface, and follow the density of states away from the Fermi level. At a quarter of that temperature, the middle 90% of the states at the Fermi level have gaps of 0.55 to 0.68 meV, a spread of 20% of their mean.", "With an eighth of the points on the mesh for the Fermi surface, λ comes out within 1%, and the transition within 0.1 K. The full mesh's density of states is within 3% of the converged one. The phonons' own mesh wasn't refined. At q = (0, 0, 0.5), q = (0.5, 0, 0.5) and q = (0.5, 0.5, 0.5) in the reciprocal axes of the cell that is given, where a distortion would double the primitive cell, the phonons are merely interpolated, so an instability there could be missed."]}, "run_times": {"this_property": ["r²SCAN single point, 2 runs (10 atoms): 12 s (64 k-points) and 28 s (432 k-points) on 4 vCPUs (Intel Xeon).", "r²SCAN relaxation (10 atoms, 196 k-points, 5 steps): 15 s on 16 vCPUs (Intel Xeon).", "r²SCAN DFPT electron–phonon coupling with its ground state, Boltzmann resistivity and Eliashberg equations (10 atoms, 216 k-points, 8-point q-mesh, 4,096-point fine k- and q-mesh): 45 min on 60 vCPUs (Intel Xeon).", "Together these used 45 vCPU-hours."]}}